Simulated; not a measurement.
{"material": "AuZn on Si(110)", "family": "metallic compounds on silicon and germanium", "design": {"semiconductor": "Si", "face": "(110)", "contact": "AuZn"}, "name": "AuZn on Si(110)", "semiconductor": "Si", "semiconductor_face": "(110)", "contact": "AuZn", "contact_structure": "relaxed from COD 1510322", "contact_space_group": "Pm-3m", "spin": "none, so any magnetic order is left out", "terminating_element": null, "segregated_element": null, "method": "Periodic cells of alternating semiconductor and contact, each with two interfaces and its own orientation of the contact, which takes the strain. The learned potential PET-MAD chose each cell's endings and arrangement. Our DFT code then relaxed all but the semiconductor's middle in r²SCAN (PAW, 480 eV). A barrier joins r²SCAN's Fermi level to the bulk's HSE06 band edges through the electrostatic potential in that middle, with spin–orbit coupling in the valence edge. It and the interface energy are means of the cell's two interfaces. The interface energy is against the bulk semiconductor and the strained contact, whose strain energy is the learned potential's, at the chemical potentials given, and against the pure element for any added atoms. A relaxation has settled once its forces are under 0.12 eV/Å and the next step promises under 0.03 eV, or once they are under 0.35 eV/Å and two steps have gained under 0.03 eV.", "check_against_measurements": {"summary": "This method failed its comparison with measurements on such contacts. Against published barriers of 12 compound contacts on Si and Ge, half of them sputtered nitrides and most with one reading, it was 0.30 eV off (root mean square). The difference between two contacts was 0.36 eV off, which is worse than the 0.26 eV of predicting none, and had the right sign in only 7 of 18 pairs that differ by 0.2 eV or more. Three of the nitrides, including the worst miss, had an amorphous layer at the interface, which the calculation lacks, but it fails without them too. SiGe and interface energies are unchecked. So these values are this method's, and aren't known to be a real contact's.", "properties": {}}, "notes": ["every interface is clean and at 0 K; the search lets the outer 3 to 4 Å of each crystal mix, which for a reactive metal can take up most or all of the contact, as that may be only 11 Å thick", "the search is short and can miss the lowest arrangement, and the barriers have no image lowering or band bending", "the k-mesh is shifted to leave out the zone's centre, so states at a band's very edge aren't sampled; a negative barrier means that the Fermi level lies in the band, and its size is rough", "VASP supplied the band edges' small steps from the k-mesh to the true extrema, and the spin–orbit shift"], "electron_barrier_eV": 0.66, "hole_barrier_eV": 0.46, "hse06_band_gap_eV": 1.12, "interface_energy_J_per_m2": 0.74, "values_are": "means over the cells", "cells_without_a_result": 0, "barrier_standard_error_eV": 0.07, "barrier_standard_error_is": "from the 0.14 eV by which such a contact's cells usually scatter", "chemical_potentials_against_the_elements_eV": {"Si": 0.0, "Au": -0.22, "Zn": -0.22}, "cells": [{"contact_face": "(110)", "contact_strains_percent": [-0.2, -0.2], "area_angstrom2": 41.8, "formula": "Au17Si56Zn18", "electron_barrier_eV": 0.58, "hole_barrier_eV": 0.54, "interface_energy_J_per_m2": 0.69, "k_mesh": [6, 4, 1], "largest_force_eV_per_angstrom": 0.046, "relaxation_settled": true, "thickest_mixed_layer_angstrom": 0.0, "contact_atoms": 35, "contact_atoms_over_3.6_angstrom_from_the_semiconductors": 24, "structure_from_the_learned_potential": {"lattice_angstrom": [[0.0, 5.44, 0.0], [-7.693, 0.0, 0.0], [1.143, -0.817, 40.395]], "species": ["Zn", "Zn", "Zn", "Au", "Au", "Au", "Au", "Au", "Zn", "Zn", "Zn", "Si", "Si", "Si", "Si", "Si", "Si", "Si", "Si", "Si", "Si", "Si", "Si", "Si", "Si", "Si", "Si", "Si", "Si", "Si", "Si", "Si", "Si", "Si", "Si", "Si", "Si", "Si", "Si", "Si", "Si", "Si", "Si", "Si", "Si", "Si", "Si", "Si", "Si", "Si", "Si", "Si", "Si", "Si", "Si", "Si", "Si", "Si", "Si", "Si", "Si", "Si", "Si", "Si", "Si", "Si", "Si", "Zn", "Zn", "Au", "Au", "Au", "Zn", "Au", "Au", "Zn", "Zn", "Zn", "Au", "Au", "Zn", "Au", "Zn", "Au", "Zn", "Au", "Zn", "Au", "Zn", "Au", "Zn"], "cartesian_positions_angstrom": [[-2.832, 0.693, -15.956], [-5.509, 4.119, -15.637], [-0.202, 2.639, -15.636], [-2.829, 3.415, -15.845], [-0.227, 5.343, -15.666], [-5.47, 1.412, -15.705], [-4.075, 5.219, -13.688], [-1.673, 1.598, -13.683], [-1.446, 4.366, -13.599], [-4.31, 2.46, -13.627], [-6.723, 0.695, -13.17], [-5.848, 2.611, -11.6], [-7.59, 4.21, -11.591], [-1.87, 2.761, -11.548], [-3.874, 4.057, -11.554], [-1.9, 1.36, -9.646], [-3.854, 0.014, -9.646], [-5.768, 1.372, -9.61], [-7.674, 5.448, -9.603], [-1.922, 2.715, -7.706], [-3.834, 4.092, -7.709], [-5.758, 2.732, -7.693], [0.002, 4.075, -7.695], [-5.764, 1.361, -5.774], [-1.921, 1.361, -5.774], [-3.842, 0.001, -5.775], [0.002, 0.001, -5.773], [-3.846, 4.08, -3.846], [0.0, 4.08, -3.846], [-1.923, 2.72, -3.846], [-5.77, 2.72, -3.846], [-1.923, 1.36, -1.923], [-5.77, 1.36, -1.923], [0.0, 0.0, -1.923], [-3.846, 0.0, -1.923], [0.0, 4.08, 0.0], [-3.846, 4.08, 0.0], [-5.77, 2.72, 0.0], [-1.923, 2.72, 0.0], [-5.77, 1.36, 1.923], [-1.923, 1.36, 1.923], [-3.846, 0.0, 1.923], [0.0, 0.0, 1.923], [-3.846, 4.08, 3.846], [0.0, 4.08, 3.846], [-1.923, 2.72, 3.846], [-5.77, 2.72, 3.846], [-1.925, 1.358, 5.773], [-5.774, 1.358, 5.772], [-0.004, -0.003, 5.775], [-3.85, -0.001, 5.773], [-3.854, 4.073, 7.693], [-7.698, 4.072, 7.698], [-5.777, 2.71, 7.7], [-1.931, 2.715, 7.7], [-3.853, 5.433, 9.616], [-5.781, 1.349, 9.626], [-0.013, 5.429, 9.625], [-1.93, 1.35, 9.624], [-5.787, 2.739, 11.53], [-3.853, 4.053, 11.528], [-0.021, 4.061, 11.548], [-1.933, 2.698, 11.562], [-5.789, 1.367, 13.417], [-3.878, 5.401, 13.442], [-7.685, 5.397, 13.478], [-1.933, 1.341, 13.495], [-4.383, 1.734, 15.504], [-6.991, 1.775, 15.609], [-4.26, 4.396, 15.593], [-1.871, 2.538, 15.647], [-7.151, 4.397, 15.639], [-1.865, 5.3, 15.918], [-5.546, 2.733, 17.718], [-0.407, 0.839, 17.946], [-5.513, 5.47, 17.75], [-3.052, 1.558, 17.973], [-0.444, 3.506, 17.951], [-2.965, 4.251, 18.164], [-1.678, 2.515, 20.202], [-1.632, 5.257, 20.258], [-6.758, 4.46, 20.032], [-6.719, 1.758, 20.074], [-4.245, 0.582, 20.173], [-4.332, 3.266, 20.195], [-0.305, 0.908, 22.36], [-0.343, 3.631, 22.361], [-5.523, 2.477, 22.457], [-5.562, 5.196, 22.382], [-3.055, 4.194, 22.418], [-2.973, 1.481, 22.408]]}, "structure_relaxed_in_r2scan": {"lattice_angstrom": [[0.0, 5.44, 0.0], [-7.693, 0.0, 0.0], [1.028, -0.794, 40.448]], "species": ["Zn", "Zn", "Zn", "Au", "Au", "Au", "Au", "Au", "Zn", "Zn", "Zn", "Si", "Si", "Si", "Si", "Si", "Si", "Si", "Si", "Si", "Si", "Si", "Si", "Si", "Si", "Si", "Si", "Si", "Si", "Si", "Si", "Si", "Si", "Si", "Si", "Si", "Si", "Si", "Si", "Si", "Si", "Si", "Si", "Si", "Si", "Si", "Si", "Si", "Si", "Si", "Si", "Si", "Si", "Si", "Si", "Si", "Si", "Si", "Si", "Si", "Si", "Si", "Si", "Si", "Si", "Si", "Si", "Zn", "Zn", "Au", "Au", "Au", "Zn", "Au", "Au", "Zn", "Zn", "Zn", "Au", "Au", "Zn", "Au", "Zn", "Au", "Zn", "Au", "Zn", "Au", "Zn", "Au", "Zn"], "cartesian_positions_angstrom": [[-2.8, 0.688, -15.919], [-5.495, 4.105, -15.568], [-0.169, 2.664, -15.566], [-2.788, 3.427, -15.909], [-0.184, 5.38, -15.664], [-5.406, 1.405, -15.732], [-4.063, 5.236, -13.671], [-1.675, 1.58, -13.662], [-1.414, 4.347, -13.636], [-4.301, 2.462, -13.622], [-6.725, 0.695, -13.157], [-5.893, 2.587, -11.585], [-7.602, 4.213, -11.58], [-1.888, 2.775, -11.555], [-3.927, 4.035, -11.558], [-1.924, 1.354, -9.654], [-3.879, 0.01, -9.654], [-5.795, 1.367, -9.593], [-7.696, 5.443, -9.594], [-1.942, 2.709, -7.715], [-3.846, 4.096, -7.714], [-5.77, 2.735, -7.69], [-0.018, 4.069, -7.691], [-5.772, 1.363, -5.774], [-1.929, 1.362, -5.775], [-3.848, 0.002, -5.775], [-0.007, 0.0, -5.774], [-3.846, 4.08, -3.846], [0.0, 4.08, -3.846], [-1.923, 2.72, -3.846], [-5.77, 2.72, -3.846], [-1.923, 1.36, -1.923], [-5.77, 1.36, -1.923], [0.0, 0.0, -1.923], [-3.846, 0.0, -1.923], [0.0, 4.08, 0.0], [-3.846, 4.08, 0.0], [-5.77, 2.72, 0.0], [-1.923, 2.72, 0.0], [-5.77, 1.36, 1.923], [-1.923, 1.36, 1.923], [-3.846, 0.0, 1.923], [0.0, 0.0, 1.923], [-3.846, 4.08, 3.846], [0.0, 4.08, 3.846], [-1.923, 2.72, 3.846], [-5.77, 2.72, 3.846], [-1.92, 1.36, 5.774], [-5.766, 1.36, 5.773], [0.004, -0.003, 5.774], [-3.844, -0.002, 5.772], [-3.844, 4.078, 7.697], [-7.686, 4.078, 7.701], [-5.766, 2.714, 7.702], [-1.918, 2.722, 7.699], [-3.83, 5.441, 9.62], [-5.76, 1.354, 9.629], [0.005, 5.438, 9.628], [-1.91, 1.359, 9.625], [-5.753, 2.753, 11.523], [-3.818, 4.058, 11.522], [0.007, 4.069, 11.542], [-1.901, 2.706, 11.558], [-5.754, 1.387, 13.408], [-3.846, 5.412, 13.427], [-7.634, 5.41, 13.465], [-1.896, 1.34, 13.477], [-4.406, 1.725, 15.515], [-7.014, 1.76, 15.639], [-4.23, 4.377, 15.562], [-1.873, 2.558, 15.616], [-7.147, 4.405, 15.63], [-1.85, 5.31, 15.934], [-5.528, 2.785, 17.715], [-0.436, 0.789, 18.041], [-5.545, 5.505, 17.658], [-3.068, 1.56, 17.915], [-0.469, 3.44, 17.864], [-2.967, 4.252, 18.181], [-1.671, 2.521, 20.17], [-1.649, 5.248, 20.34], [-6.786, 4.438, 19.949], [-6.716, 1.747, 20.15], [-4.257, 0.559, 20.11], [-4.355, 3.244, 20.265], [-0.364, 0.907, 22.449], [-0.338, 3.622, 22.354], [-5.55, 2.451, 22.575], [-5.608, 5.181, 22.354], [-3.078, 4.22, 22.469], [-3.016, 1.499, 22.375]]}}, {"contact_face": "(100)", "contact_strains_percent": [5.8, -0.2], "area_angstrom2": 62.8, "formula": "Au32Si78Zn24", "electron_barrier_eV": 0.64, "hole_barrier_eV": 0.48, "interface_energy_J_per_m2": 0.72, "k_mesh": [4, 4, 1], "largest_force_eV_per_angstrom": 0.035, "relaxation_settled": true, "thickest_mixed_layer_angstrom": 0.0, "contact_atoms": 56, "contact_atoms_over_3.6_angstrom_from_the_semiconductors": 42, "structure_from_the_learned_potential": {"lattice_angstrom": [[3.846, 5.44, 0.0], [-7.693, 5.44, 0.0], [-1.955, -2.733, 39.595]], "species": ["Au", "Au", "Au", "Au", "Au", "Au", "Zn", "Zn", "Zn", "Zn", "Zn", "Zn", "Au", "Au", "Au", "Au", "Au", "Au", "Au", "Si", "Si", "Si", "Si", "Si", "Si", "Si", "Si", "Si", "Si", "Si", "Si", "Si", "Si", "Si", "Si", "Si", "Si", "Si", "Si", "Si", "Si", "Si", "Si", "Si", "Si", "Si", "Si", "Si", "Si", "Si", "Si", "Si", "Si", "Si", "Si", "Si", "Si", "Si", "Si", "Si", "Si", "Si", "Si", "Si", "Si", "Si", "Si", "Si", "Si", "Si", "Si", "Si", "Si", "Si", "Si", "Si", "Si", "Si", "Si", "Si", "Si", "Si", "Si", "Si", "Si", "Si", "Si", "Si", "Si", "Si", "Si", "Si", "Si", "Si", "Si", "Si", "Si", "Au", "Au", "Au", "Au", "Au", "Au", "Au", "Zn", "Zn", "Zn", "Zn", "Zn", "Zn", "Au", "Au", "Au", "Au", "Au", "Au", "Zn", "Zn", "Zn", "Zn", "Zn", "Zn", "Au", "Au", "Au", "Au", "Au", "Au", "Zn", "Zn", "Zn", "Zn", "Zn", "Zn"], "cartesian_positions_angstrom": [[-1.265, 8.378, -16.844], [-0.623, 3.878, -16.843], [-5.725, 7.591, -16.827], [-3.851, 10.104, -16.824], [1.218, 6.592, -16.713], [-3.104, 5.671, -16.715], [-0.263, 1.563, -15.454], [-5.468, 5.256, -15.453], [-2.866, 3.417, -15.28], [-3.573, 7.844, -15.246], [1.688, 4.418, -15.248], [-0.944, 6.129, -15.223], [-1.423, 8.485, -13.98], [-0.459, 3.771, -13.98], [-5.778, 7.392, -13.871], [-3.801, 10.311, -13.867], [1.653, 6.81, -13.657], [-3.548, 5.457, -13.648], [-0.946, 6.128, -12.563], [-5.756, 8.178, -11.583], [-3.839, 9.524, -11.583], [-1.998, 2.622, -11.562], [-3.75, 4.199, -11.561], [-1.832, 8.271, -11.467], [-0.071, 3.99, -11.464], [-5.768, 6.813, -9.658], [-3.832, 10.881, -9.654], [1.912, 6.752, -9.622], [-3.817, 5.505, -9.618], [-1.887, 6.832, -9.59], [-0.016, 5.422, -9.584], [-1.932, 2.702, -7.706], [-5.761, 8.158, -7.713], [-3.826, 4.108, -7.706], [-3.842, 9.532, -7.712], [-1.906, 8.199, -7.673], [-0.005, 4.051, -7.672], [-1.914, 6.808, -5.768], [-5.763, 6.802, -5.779], [-1.928, 1.357, -5.771], [-3.836, 5.448, -5.768], [0.0, 0.004, -5.776], [-0.002, 5.436, -5.766], [-3.846, 4.08, -3.846], [-3.846, 9.519, -3.846], [0.0, 4.08, -3.846], [-1.923, 8.159, -3.846], [1.923, 2.72, -3.846], [-1.923, 2.72, -3.846], [-1.923, 6.8, -1.923], [-5.77, 6.8, -1.923], [-1.923, 1.36, -1.923], [-3.846, 5.44, -1.923], [0.0, 0.0, -1.923], [0.0, 5.44, -1.923], [-3.846, 4.08, 0.0], [-3.846, 9.519, 0.0], [0.0, 4.08, 0.0], [-1.923, 8.159, 0.0], [1.923, 2.72, 0.0], [-1.923, 2.72, 0.0], [-1.923, 6.8, 1.923], [-5.77, 6.8, 1.923], [-1.923, 1.36, 1.923], [-3.846, 5.44, 1.923], [0.0, 0.0, 1.923], [0.0, 5.44, 1.923], [-3.846, 4.08, 3.846], [-3.846, 9.519, 3.846], [0.0, 4.08, 3.846], [-1.923, 8.159, 3.846], [1.923, 2.72, 3.846], [-1.923, 2.72, 3.846], [-1.922, 6.802, 5.766], [-5.771, 6.797, 5.777], [-1.934, 1.353, 5.769], [-3.844, 5.443, 5.769], [-0.007, -0.001, 5.778], [-0.008, 5.432, 5.768], [-0.018, 4.04, 7.672], [-1.919, 8.188, 7.672], [-3.855, 9.521, 7.712], [-3.839, 4.097, 7.704], [-5.774, 8.148, 7.714], [-1.944, 2.692, 7.708], [-0.035, 5.407, 9.586], [-1.907, 6.815, 9.586], [-3.836, 5.487, 9.618], [1.893, 6.736, 9.62], [-3.85, 10.866, 9.655], [-5.786, 6.796, 9.655], [-0.095, 3.967, 11.462], [-1.856, 8.252, 11.462], [-3.775, 4.177, 11.558], [-2.022, 2.601, 11.562], [-3.862, 9.503, 11.58], [-5.779, 8.158, 11.579], [-0.979, 6.108, 12.561], [-3.578, 5.436, 13.645], [1.62, 6.786, 13.654], [-3.834, 10.284, 13.868], [-5.812, 7.375, 13.867], [-0.491, 3.748, 13.973], [-1.46, 8.467, 13.975], [-0.97, 6.112, 15.217], [1.653, 4.403, 15.245], [-3.608, 7.824, 15.242], [-2.9, 3.395, 15.27], [-5.5, 5.241, 15.447], [-0.295, 1.543, 15.446], [-3.134, 5.653, 16.708], [1.188, 6.578, 16.711], [-3.883, 10.091, 16.822], [-5.762, 7.577, 16.822], [-1.298, 8.361, 16.836], [-0.658, 3.863, 16.836], [-0.348, 1.561, 18.279], [-5.446, 5.233, 18.277], [-2.899, 3.398, 18.294], [1.576, 4.354, 18.327], [-3.529, 7.878, 18.327], [-0.974, 6.115, 18.318], [-3.86, 10.193, 19.794], [-1.303, 8.369, 19.804], [1.275, 6.582, 19.784], [-5.783, 7.475, 19.796], [-3.224, 5.65, 19.783], [-0.648, 3.861, 19.805], [-0.345, 1.636, 21.262], [-5.45, 5.16, 21.258], [-2.897, 3.397, 21.269], [1.576, 4.281, 21.31], [-3.523, 7.954, 21.311], [-0.975, 6.118, 21.294]]}, "structure_relaxed_in_r2scan": {"lattice_angstrom": [[3.846, 5.44, 0.0], [-7.693, 5.44, 0.0], [-1.954, -2.735, 39.54]], "species": ["Au", "Au", "Au", "Au", "Au", "Au", "Zn", "Zn", "Zn", "Zn", "Zn", "Zn", "Au", "Au", "Au", "Au", "Au", "Au", "Au", "Si", "Si", "Si", "Si", "Si", "Si", "Si", "Si", "Si", "Si", "Si", "Si", "Si", "Si", "Si", "Si", "Si", "Si", "Si", "Si", "Si", "Si", "Si", "Si", "Si", "Si", "Si", "Si", "Si", "Si", "Si", "Si", "Si", "Si", "Si", "Si", "Si", "Si", "Si", "Si", "Si", "Si", "Si", "Si", "Si", "Si", "Si", "Si", "Si", "Si", "Si", "Si", "Si", "Si", "Si", "Si", "Si", "Si", "Si", "Si", "Si", "Si", "Si", "Si", "Si", "Si", "Si", "Si", "Si", "Si", "Si", "Si", "Si", "Si", "Si", "Si", "Si", "Si", "Au", "Au", "Au", "Au", "Au", "Au", "Au", "Zn", "Zn", "Zn", "Zn", "Zn", "Zn", "Au", "Au", "Au", "Au", "Au", "Au", "Zn", "Zn", "Zn", "Zn", "Zn", "Zn", "Au", "Au", "Au", "Au", "Au", "Au", "Zn", "Zn", "Zn", "Zn", "Zn", "Zn"], "cartesian_positions_angstrom": [[-1.275, 8.4, -16.788], [-0.616, 3.855, -16.79], [-5.734, 7.623, -16.791], [-3.844, 10.077, -16.791], [1.229, 6.647, -16.69], [-3.113, 5.619, -16.69], [-0.278, 1.536, -15.478], [-5.456, 5.282, -15.479], [-2.868, 3.415, -15.221], [-3.544, 7.804, -15.282], [1.655, 4.456, -15.287], [-0.941, 6.129, -15.231], [-1.419, 8.507, -13.954], [-0.468, 3.753, -13.957], [-5.795, 7.43, -13.871], [-3.793, 10.268, -13.87], [1.671, 6.779, -13.62], [-3.572, 5.484, -13.612], [-0.951, 6.127, -12.54], [-5.762, 8.185, -11.582], [-3.838, 9.507, -11.583], [-1.985, 2.63, -11.556], [-3.769, 4.181, -11.555], [-1.841, 8.254, -11.464], [-0.068, 3.996, -11.464], [-5.775, 6.81, -9.661], [-3.829, 10.88, -9.66], [1.917, 6.75, -9.614], [-3.828, 5.5, -9.613], [-1.899, 6.825, -9.568], [-0.012, 5.424, -9.567], [-1.935, 2.7, -7.704], [-5.764, 8.156, -7.722], [-3.827, 4.107, -7.705], [-3.843, 9.53, -7.722], [-1.908, 8.199, -7.67], [-0.007, 4.047, -7.671], [-1.916, 6.807, -5.768], [-5.764, 6.803, -5.782], [-1.926, 1.358, -5.771], [-3.838, 5.444, -5.77], [-0.0, -0.0, -5.782], [-0.002, 5.435, -5.766], [-3.846, 4.08, -3.846], [-3.846, 9.519, -3.846], [0.0, 4.08, -3.846], [-1.923, 8.159, -3.846], [1.923, 2.72, -3.846], [-1.923, 2.72, -3.846], [-1.923, 6.8, -1.923], [-5.77, 6.8, -1.923], [-1.923, 1.36, -1.923], [-3.846, 5.44, -1.923], [0.0, 0.0, -1.923], [0.0, 5.44, -1.923], [-3.846, 4.08, 0.0], [-3.846, 9.519, 0.0], [0.0, 4.08, 0.0], [-1.923, 8.159, 0.0], [1.923, 2.72, 0.0], [-1.923, 2.72, 0.0], [-1.923, 6.8, 1.923], [-5.77, 6.8, 1.923], [-1.923, 1.36, 1.923], [-3.846, 5.44, 1.923], [0.0, 0.0, 1.923], [0.0, 5.44, 1.923], [-3.846, 4.08, 3.846], [-3.846, 9.519, 3.846], [0.0, 4.08, 3.846], [-1.923, 8.159, 3.846], [1.923, 2.72, 3.846], [-1.923, 2.72, 3.846], [-1.922, 6.805, 5.768], [-5.77, 6.801, 5.784], [-1.931, 1.356, 5.772], [-3.845, 5.442, 5.771], [-0.006, -0.003, 5.783], [-0.007, 5.433, 5.767], [-0.016, 4.043, 7.672], [-1.918, 8.192, 7.673], [-3.852, 9.525, 7.725], [-3.837, 4.102, 7.706], [-5.773, 8.151, 7.725], [-1.944, 2.695, 7.707], [-0.024, 5.415, 9.57], [-1.913, 6.816, 9.57], [-3.842, 5.49, 9.617], [1.904, 6.742, 9.616], [-3.842, 10.87, 9.666], [-5.788, 6.802, 9.664], [-0.085, 3.989, 11.469], [-1.857, 8.241, 11.469], [-3.786, 4.17, 11.559], [-2.002, 2.62, 11.559], [-3.855, 9.495, 11.588], [-5.78, 8.175, 11.588], [-0.974, 6.114, 12.55], [-3.599, 5.467, 13.619], [1.651, 6.763, 13.619], [-3.82, 10.249, 13.879], [-5.82, 7.416, 13.877], [-0.494, 3.736, 13.963], [-1.452, 8.49, 13.964], [-0.969, 6.112, 15.242], [1.624, 4.444, 15.298], [-3.575, 7.785, 15.294], [-2.899, 3.396, 15.223], [-5.485, 5.268, 15.488], [-0.307, 1.518, 15.486], [-3.142, 5.598, 16.7], [1.199, 6.636, 16.701], [-3.875, 10.059, 16.801], [-5.767, 7.608, 16.801], [-1.305, 8.386, 16.799], [-0.648, 3.837, 16.8], [-0.355, 1.537, 18.3], [-5.438, 5.252, 18.299], [-2.9, 3.396, 18.296], [1.558, 4.363, 18.344], [-3.508, 7.867, 18.344], [-0.972, 6.113, 18.276], [-3.859, 10.194, 19.776], [-1.281, 8.35, 19.776], [1.255, 6.598, 19.778], [-5.783, 7.475, 19.778], [-3.202, 5.633, 19.778], [-0.668, 3.879, 19.778], [-0.365, 1.643, 21.211], [-5.43, 5.148, 21.208], [-2.897, 3.395, 21.277], [1.57, 4.258, 21.255], [-3.516, 7.972, 21.256], [-0.976, 6.116, 21.262]]}}, {"contact_face": "(100)", "contact_strains_percent": [-0.2, -6.0], "area_angstrom2": 83.7, "formula": "Au44Si104Zn37", "electron_barrier_eV": 0.73, "hole_barrier_eV": 0.39, "interface_energy_J_per_m2": 0.75, "k_mesh": [4, 4, 1], "largest_force_eV_per_angstrom": 0.057, "relaxation_settled": true, "thickest_mixed_layer_angstrom": 0.0, "contact_atoms": 81, "contact_atoms_over_3.6_angstrom_from_the_semiconductors": 63, "structure_from_the_learned_potential": {"lattice_angstrom": [[7.693, 5.44, 0.0], [-7.693, 5.44, 0.0], [-4.934, -1.518, 40.84]], "species": ["Zn", "Zn", "Zn", "Zn", "Zn", "Zn", "Zn", "Zn", "Zn", "Au", "Au", "Au", "Au", "Au", "Au", "Au", "Au", "Zn", "Si", "Si", "Si", "Si", "Si", "Si", "Si", "Si", "Si", "Si", "Si", "Si", "Si", "Si", "Si", "Si", "Si", "Si", "Si", "Si", "Si", "Si", "Si", "Si", "Si", "Si", "Si", "Si", "Si", "Si", "Si", "Si", "Si", "Si", "Si", "Si", "Si", "Si", "Si", "Si", "Si", "Si", "Si", "Si", "Si", "Si", "Si", "Si", "Si", "Si", "Si", "Si", "Si", "Si", "Si", "Si", "Si", "Si", "Si", "Si", "Si", "Si", "Si", "Si", "Si", "Si", "Si", "Si", "Si", "Si", "Si", "Si", "Si", "Si", "Si", "Si", "Si", "Si", "Si", "Si", "Si", "Si", "Si", "Si", "Si", "Si", "Si", "Si", "Si", "Si", "Si", "Si", "Si", "Si", "Si", "Si", "Si", "Si", "Si", "Si", "Si", "Si", "Si", "Si", "Au", "Au", "Au", "Au", "Au", "Au", "Au", "Au", "Au", "Zn", "Zn", "Zn", "Zn", "Zn", "Zn", "Zn", "Zn", "Zn", "Au", "Au", "Au", "Au", "Au", "Au", "Au", "Au", "Au", "Zn", "Zn", "Zn", "Zn", "Zn", "Zn", "Zn", "Zn", "Zn", "Au", "Au", "Au", "Au", "Au", "Au", "Au", "Au", "Au", "Zn", "Zn", "Zn", "Zn", "Zn", "Zn", "Zn", "Zn", "Zn", "Au", "Au", "Au", "Au", "Au", "Au", "Au", "Au", "Au"], "cartesian_positions_angstrom": [[-5.623, 4.988, -15.467], [-3.974, 7.258, -15.458], [2.883, 6.129, -15.462], [0.228, 7.83, -15.388], [5.573, 4.424, -15.396], [-0.457, 1.424, -15.372], [-1.429, 5.368, -15.335], [1.108, 3.761, -15.269], [-3.015, 3.036, -15.268], [2.315, 8.213, -13.966], [3.482, 4.045, -13.969], [-0.024, 10.185, -13.845], [-1.874, 7.509, -13.848], [-3.609, 5.186, -13.732], [1.701, 1.624, -13.731], [0.393, 5.638, -13.51], [5.436, 6.628, -13.51], [2.922, 6.136, -12.565], [0.021, 4.115, -11.645], [-1.917, 2.71, -11.639], [1.875, 2.683, -11.547], [-3.776, 4.138, -11.544], [-1.908, 8.185, -11.522], [0.01, 9.51, -11.521], [1.99, 8.233, -11.426], [3.805, 4.023, -11.431], [-0.008, 5.415, -9.659], [-1.896, 1.397, -9.66], [-1.909, 6.798, -9.627], [0.007, 0.017, -9.626], [-5.766, 6.79, -9.621], [-3.83, 5.466, -9.617], [1.918, 6.775, -9.578], [3.868, 5.479, -9.58], [1.928, 2.726, -7.702], [-1.917, 2.727, -7.706], [-1.909, 8.158, -7.698], [0.006, 4.084, -7.707], [-3.839, 4.086, -7.702], [-0.001, 9.534, -7.698], [1.921, 8.177, -7.681], [3.861, 4.076, -7.682], [1.924, 6.8, -5.767], [-1.918, 6.799, -5.771], [-1.92, 1.367, -5.777], [1.929, 1.365, -5.774], [-3.842, 5.44, -5.771], [0.002, 0.008, -5.768], [0.002, 5.437, -5.774], [3.85, 5.446, -5.764], [-3.846, 4.08, -3.846], [0.0, 9.519, -3.846], [0.0, 4.08, -3.846], [3.846, 4.08, -3.846], [-1.923, 8.159, -3.846], [1.923, 2.72, -3.846], [1.923, 8.159, -3.846], [-1.923, 2.72, -3.846], [-1.923, 6.8, -1.923], [1.923, 1.36, -1.923], [1.923, 6.8, -1.923], [-1.923, 1.36, -1.923], [-7.693, 5.44, -1.923], [3.846, 5.44, -1.923], [-3.846, 5.44, -1.923], [0.0, 5.44, -1.923], [0.0, 9.519, 0.0], [3.846, 4.08, 0.0], [-3.846, 4.08, 0.0], [0.0, 4.08, 0.0], [1.923, 2.72, 0.0], [-1.923, 2.72, 0.0], [-1.923, 8.159, 0.0], [1.923, 8.159, 0.0], [1.923, 1.36, 1.923], [-1.923, 1.36, 1.923], [-1.923, 6.8, 1.923], [1.923, 6.8, 1.923], [3.846, 5.44, 1.923], [0.0, 5.44, 1.923], [-7.693, 5.44, 1.923], [-3.846, 5.44, 1.923], [3.846, 4.08, 3.846], [0.0, 4.08, 3.846], [0.0, 9.519, 3.846], [-3.846, 4.08, 3.846], [-1.923, 2.72, 3.846], [1.923, 8.159, 3.846], [1.923, 2.72, 3.846], [-1.923, 8.159, 3.846], [-1.927, 1.359, 5.772], [1.921, 6.797, 5.773], [1.92, 1.356, 5.764], [-1.93, 6.796, 5.771], [-0.008, 5.435, 5.775], [-3.85, 5.434, 5.774], [3.844, 5.438, 5.773], [-0.004, -0.001, 5.765], [-0.008, 9.501, 7.676], [1.918, 2.728, 7.678], [-0.017, 4.069, 7.701], [3.841, 4.075, 7.699], [1.927, 8.159, 7.7], [-1.932, 8.153, 7.7], [-3.843, 4.089, 7.714], [-1.941, 2.7, 7.714], [-0.016, 0.008, 9.57], [-5.772, 6.777, 9.572], [-0.007, 5.444, 9.618], [1.91, 6.78, 9.615], [-3.832, 5.47, 9.638], [5.736, 6.754, 9.636], [3.802, 5.402, 9.651], [-1.899, 6.821, 9.65], [-3.865, 4.039, 11.494], [-1.93, 2.738, 11.497], [-0.018, 4.078, 11.521], [1.915, 8.14, 11.519], [0.084, 9.605, 11.53], [1.809, 2.608, 11.536], [3.808, 4.026, 11.586], [-1.918, 8.192, 11.585], [-6.75, 6.104, 13.011], [4.223, 5.439, 13.54], [-2.336, 6.779, 13.54], [0.065, 4.921, 13.794], [1.823, 7.304, 13.794], [-4.178, 4.6, 13.839], [-1.622, 2.181, 13.842], [-0.759, 9.372, 13.898], [2.645, 2.844, 13.905], [1.398, 9.583, 15.355], [0.491, 2.638, 15.367], [4.798, 3.389, 15.413], [2.278, 5.144, 15.305], [-2.04, 4.645, 15.308], [-0.39, 7.08, 15.308], [3.93, 7.583, 15.3], [-4.602, 6.431, 15.606], [6.526, 5.784, 15.604], [0.964, 0.65, 17.225], [2.6, 3.146, 17.11], [4.31, 5.499, 17.105], [-4.133, 4.241, 17.03], [-2.391, 6.713, 17.112], [-0.717, 9.085, 17.138], [-1.684, 2.543, 16.997], [0.12, 4.892, 16.926], [1.775, 7.329, 16.891], [6.442, 5.847, 18.722], [0.459, 2.856, 18.727], [2.156, 5.292, 18.751], [1.447, 9.325, 18.758], [-4.542, 6.413, 18.73], [4.779, 3.384, 18.74], [3.879, 7.616, 18.738], [-1.991, 4.59, 18.726], [-0.219, 6.963, 18.76], [0.942, 0.675, 20.332], [2.653, 3.093, 20.401], [4.354, 5.509, 20.414], [-4.15, 4.309, 20.402], [-2.446, 6.706, 20.411], [-0.77, 9.14, 20.371], [-1.619, 2.481, 20.423], [0.084, 4.89, 20.476], [1.828, 7.313, 20.58], [6.526, 5.782, 22.099], [0.547, 2.762, 22.105], [2.243, 5.149, 22.124], [1.362, 9.502, 22.08], [-4.638, 6.408, 22.076], [4.818, 3.414, 22.101], [3.992, 7.662, 22.107], [-2.053, 4.595, 22.136], [-0.365, 7.028, 22.094], [0.92, 0.683, 23.808], [2.709, 3.06, 23.797], [4.34, 5.586, 23.742], [-4.207, 4.275, 23.775], [-2.508, 6.73, 23.767], [-0.703, 9.058, 23.782], [-1.572, 2.475, 23.802], [0.104, 4.94, 23.765], [1.805, 7.327, 23.807]]}, "structure_relaxed_in_r2scan": {"lattice_angstrom": [[7.693, 5.44, 0.0], [-7.693, 5.44, 0.0], [-4.916, -1.516, 40.76]], "species": ["Zn", "Zn", "Zn", "Zn", "Zn", "Zn", "Zn", "Zn", "Zn", "Au", "Au", "Au", "Au", "Au", "Au", "Au", "Au", "Zn", "Si", "Si", "Si", "Si", "Si", "Si", "Si", "Si", "Si", "Si", "Si", "Si", "Si", "Si", "Si", "Si", "Si", "Si", "Si", "Si", "Si", "Si", "Si", "Si", "Si", "Si", "Si", "Si", "Si", "Si", "Si", "Si", "Si", "Si", "Si", "Si", "Si", "Si", "Si", "Si", "Si", "Si", "Si", "Si", "Si", "Si", "Si", "Si", "Si", "Si", "Si", "Si", "Si", "Si", "Si", "Si", "Si", "Si", "Si", "Si", "Si", "Si", "Si", "Si", "Si", "Si", "Si", "Si", "Si", "Si", "Si", "Si", "Si", "Si", "Si", "Si", "Si", "Si", "Si", "Si", "Si", "Si", "Si", "Si", "Si", "Si", "Si", "Si", "Si", "Si", "Si", "Si", "Si", "Si", "Si", "Si", "Si", "Si", "Si", "Si", "Si", "Si", "Si", "Si", "Au", "Au", "Au", "Au", "Au", "Au", "Au", "Au", "Au", "Zn", "Zn", "Zn", "Zn", "Zn", "Zn", "Zn", "Zn", "Zn", "Au", "Au", "Au", "Au", "Au", "Au", "Au", "Au", "Au", "Zn", "Zn", "Zn", "Zn", "Zn", "Zn", "Zn", "Zn", "Zn", "Au", "Au", "Au", "Au", "Au", "Au", "Au", "Au", "Au", "Zn", "Zn", "Zn", "Zn", "Zn", "Zn", "Zn", "Zn", "Zn", "Au", "Au", "Au", "Au", "Au", "Au", "Au", "Au", "Au"], "cartesian_positions_angstrom": [[-5.642, 4.979, -15.462], [-3.97, 7.271, -15.46], [2.865, 6.131, -15.433], [0.219, 7.821, -15.368], [5.566, 4.43, -15.39], [-0.481, 1.402, -15.368], [-1.427, 5.372, -15.306], [1.064, 3.77, -15.218], [-3.001, 3.011, -15.2], [2.29, 8.255, -13.932], [3.482, 4.011, -13.945], [-0.016, 10.169, -13.826], [-1.902, 7.53, -13.837], [-3.629, 5.191, -13.712], [1.71, 1.618, -13.721], [0.371, 5.692, -13.453], [5.466, 6.563, -13.447], [2.922, 6.139, -12.604], [0.022, 4.11, -11.654], [-1.919, 2.708, -11.649], [1.884, 2.694, -11.56], [-3.784, 4.12, -11.551], [-1.913, 8.183, -11.513], [0.013, 9.498, -11.504], [1.98, 8.23, -11.414], [3.816, 4.024, -11.428], [-0.015, 5.405, -9.66], [-1.891, 1.402, -9.66], [-1.913, 6.791, -9.623], [0.009, 0.021, -9.623], [-5.763, 6.791, -9.629], [-3.834, 5.461, -9.622], [1.916, 6.766, -9.578], [3.872, 5.477, -9.58], [1.932, 2.73, -7.71], [-1.915, 2.725, -7.706], [-1.91, 8.159, -7.701], [0.004, 4.082, -7.706], [-3.842, 4.077, -7.708], [0.001, 9.527, -7.702], [1.92, 8.169, -7.684], [3.864, 4.077, -7.684], [1.924, 6.799, -5.767], [-1.919, 6.798, -5.774], [-1.919, 1.364, -5.776], [1.929, 1.365, -5.78], [-3.844, 5.439, -5.778], [0.004, 0.005, -5.773], [0.003, 5.438, -5.775], [3.853, 5.444, -5.766], [-3.846, 4.08, -3.846], [0.0, 9.519, -3.846], [0.0, 4.08, -3.846], [3.846, 4.08, -3.846], [-1.923, 8.159, -3.846], [1.923, 2.72, -3.846], [1.923, 8.159, -3.846], [-1.923, 2.72, -3.846], [-1.923, 6.8, -1.923], [1.923, 1.36, -1.923], [1.923, 6.8, -1.923], [-1.923, 1.36, -1.923], [-7.693, 5.44, -1.923], [3.846, 5.44, -1.923], [-3.846, 5.44, -1.923], [0.0, 5.44, -1.923], [0.0, 9.519, 0.0], [3.846, 4.08, 0.0], [-3.846, 4.08, 0.0], [0.0, 4.08, 0.0], [1.923, 2.72, 0.0], [-1.923, 2.72, 0.0], [-1.923, 8.159, 0.0], [1.923, 8.159, 0.0], [1.923, 1.36, 1.923], [-1.923, 1.36, 1.923], [-1.923, 6.8, 1.923], [1.923, 6.8, 1.923], [3.846, 5.44, 1.923], [0.0, 5.44, 1.923], [-7.693, 5.44, 1.923], [-3.846, 5.44, 1.923], [3.846, 4.08, 3.846], [0.0, 4.08, 3.846], [0.0, 9.519, 3.846], [-3.846, 4.08, 3.846], [-1.923, 2.72, 3.846], [1.923, 8.159, 3.846], [1.923, 2.72, 3.846], [-1.923, 8.159, 3.846], [-1.927, 1.362, 5.777], [1.922, 6.801, 5.782], [1.921, 1.358, 5.768], [-1.929, 6.797, 5.778], [-0.006, 5.436, 5.783], [-3.849, 5.435, 5.777], [3.845, 5.44, 5.78], [-0.004, 0.0, 5.768], [-0.007, 9.506, 7.683], [1.919, 2.73, 7.684], [-0.015, 4.071, 7.714], [3.841, 4.077, 7.711], [1.928, 8.164, 7.714], [-1.929, 8.159, 7.708], [-3.842, 4.089, 7.717], [-1.939, 2.706, 7.719], [-0.017, 0.009, 9.58], [-5.769, 6.784, 9.58], [-0.006, 5.448, 9.633], [1.911, 6.786, 9.632], [-3.832, 5.472, 9.638], [5.738, 6.761, 9.64], [3.804, 5.411, 9.664], [-1.9, 6.824, 9.656], [-3.853, 4.052, 11.498], [-1.938, 2.738, 11.502], [-0.023, 4.082, 11.543], [1.924, 8.146, 11.548], [0.097, 9.598, 11.53], [1.804, 2.626, 11.535], [3.807, 4.022, 11.603], [-1.906, 8.205, 11.598], [-6.739, 6.11, 13.003], [4.199, 5.431, 13.573], [-2.306, 6.759, 13.531], [0.044, 4.92, 13.81], [1.84, 7.293, 13.809], [-4.236, 4.665, 13.805], [-1.55, 2.096, 13.795], [-0.821, 9.41, 13.871], [2.708, 2.804, 13.881], [1.36, 9.607, 15.332], [0.53, 2.601, 15.349], [4.806, 3.381, 15.455], [2.271, 5.086, 15.301], [-2.091, 4.643, 15.296], [-0.404, 7.132, 15.309], [3.98, 7.609, 15.265], [-4.601, 6.445, 15.651], [6.525, 5.764, 15.648], [0.963, 0.655, 17.241], [2.581, 3.148, 17.153], [4.262, 5.53, 17.077], [-4.154, 4.216, 17.008], [-2.37, 6.706, 17.124], [-0.673, 9.073, 17.184], [-1.659, 2.561, 16.979], [0.099, 4.91, 16.859], [1.795, 7.315, 16.858], [6.414, 5.862, 18.698], [0.434, 2.88, 18.716], [2.134, 5.305, 18.749], [1.482, 9.336, 18.759], [-4.532, 6.379, 18.723], [4.779, 3.398, 18.716], [3.889, 7.617, 18.739], [-1.982, 4.589, 18.729], [-0.211, 6.917, 18.758], [0.932, 0.692, 20.316], [2.647, 3.088, 20.358], [4.356, 5.511, 20.392], [-4.136, 4.28, 20.409], [-2.454, 6.712, 20.386], [-0.752, 9.132, 20.311], [-1.619, 2.493, 20.415], [0.108, 4.888, 20.504], [1.805, 7.327, 20.554], [6.534, 5.78, 22.055], [0.536, 2.754, 22.077], [2.27, 5.171, 22.098], [1.349, 9.496, 22.046], [-4.613, 6.402, 22.022], [4.833, 3.402, 22.042], [3.978, 7.633, 22.097], [-2.06, 4.608, 22.117], [-0.382, 7.05, 22.074], [0.955, 0.682, 23.744], [2.703, 3.057, 23.714], [4.372, 5.554, 23.708], [-4.217, 4.28, 23.716], [-2.495, 6.738, 23.753], [-0.709, 9.085, 23.751], [-1.582, 2.482, 23.775], [0.108, 4.937, 23.702], [1.795, 7.33, 23.791]]}}, {"contact_face": "(111)", "contact_strains_percent": [-0.2, -2.3], "area_angstrom2": 83.7, "formula": "Au36Si104Zn34", "electron_barrier_eV": 0.71, "hole_barrier_eV": 0.41, "interface_energy_J_per_m2": 0.78, "k_mesh": [4, 4, 1], "largest_force_eV_per_angstrom": 0.053, "relaxation_settled": true, "thickest_mixed_layer_angstrom": 0.0, "contact_atoms": 70, "contact_atoms_over_3.6_angstrom_from_the_semiconductors": 48, "structure_from_the_learned_potential": {"lattice_angstrom": [[-7.693, 0.0, 0.0], [-3.846, -10.879, 0.0], [2.12, 4.316, 38.94]], "species": ["Zn", "Zn", "Zn", "Zn", "Zn", "Au", "Au", "Au", "Au", "Zn", "Zn", "Zn", "Au", "Au", "Au", "Zn", "Au", "Au", "Zn", "Au", "Si", "Si", "Si", "Si", "Si", "Si", "Si", "Si", "Si", "Si", "Si", "Si", "Si", "Si", "Si", "Si", "Si", "Si", "Si", "Si", "Si", "Si", "Si", "Si", "Si", "Si", "Si", "Si", "Si", "Si", "Si", "Si", "Si", "Si", "Si", "Si", "Si", "Si", "Si", "Si", "Si", "Si", "Si", "Si", "Si", "Si", "Si", "Si", "Si", "Si", "Si", "Si", "Si", "Si", "Si", "Si", "Si", "Si", "Si", "Si", "Si", "Si", "Si", "Si", "Si", "Si", "Si", "Si", "Si", "Si", "Si", "Si", "Si", "Si", "Si", "Si", "Si", "Si", "Si", "Si", "Si", "Si", "Si", "Si", "Si", "Si", "Si", "Si", "Si", "Si", "Si", "Si", "Si", "Si", "Si", "Si", "Si", "Si", "Si", "Si", "Si", "Si", "Si", "Si", "Zn", "Au", "Zn", "Au", "Zn", "Au", "Au", "Zn", "Au", "Zn", "Au", "Zn", "Zn", "Zn", "Zn", "Au", "Au", "Au", "Au", "Au", "Zn", "Zn", "Zn", "Zn", "Zn", "Au", "Au", "Au", "Au", "Au", "Zn", "Zn", "Zn", "Zn", "Zn", "Au", "Au", "Au", "Au", "Au", "Zn", "Zn", "Zn", "Zn", "Zn", "Au", "Au", "Au", "Au", "Au"], "cartesian_positions_angstrom": [[-4.742, -7.717, -16.414], [-4.776, -3.258, -16.345], [-8.72, -9.735, -16.12], [-8.912, -5.028, -16.105], [-1.235, -1.645, -15.91], [-5.846, -10.041, -15.587], [-5.973, -5.558, -15.531], [-9.988, -7.355, -15.365], [-6.265, -0.994, -15.432], [-7.319, -7.941, -14.416], [-3.735, -1.254, -14.472], [-7.405, -3.27, -14.576], [-2.194, -3.423, -13.932], [-4.653, -8.153, -13.799], [-5.062, -3.517, -13.746], [-3.566, -5.662, -13.665], [-8.168, -5.656, -13.617], [-9.536, -9.599, -13.569], [-4.143, -10.907, -13.605], [-6.777, -10.2, -12.937], [-5.647, -2.541, -11.619], [-1.872, -2.653, -11.597], [-3.867, -6.923, -11.568], [-7.647, -1.29, -11.576], [-7.777, -6.822, -11.556], [-9.633, -8.279, -11.517], [-3.7, -1.166, -11.498], [-5.89, -8.23, -11.512], [-5.743, -4.017, -9.734], [-1.93, -4.084, -9.714], [-3.865, -5.441, -9.699], [-7.677, -5.4, -9.68], [-7.689, -0.01, -9.599], [-9.608, -9.551, -9.562], [-5.747, -9.515, -9.548], [-7.663, -10.852, -9.498], [-1.93, -2.753, -7.73], [-5.772, -2.741, -7.724], [-3.832, -6.755, -7.72], [-7.674, -6.758, -7.726], [-9.606, -8.124, -7.696], [-7.701, -1.385, -7.697], [-5.746, -8.116, -7.671], [-3.846, -1.391, -7.652], [-9.615, -9.508, -5.778], [-5.762, -9.512, -5.77], [-5.77, -4.08, -5.78], [-1.916, -4.08, -5.778], [-7.69, -5.44, -5.773], [-3.841, -5.43, -5.772], [-3.844, 0.004, -5.758], [0.002, -0.006, -5.777], [-7.693, -6.8, -3.846], [-3.846, -6.8, -3.846], [-3.846, -1.36, -3.846], [-7.693, -1.36, -3.846], [-5.77, -2.72, -3.846], [-1.923, -2.72, -3.846], [-5.77, -8.159, -3.846], [-9.616, -8.159, -3.846], [-5.77, -4.08, -1.923], [-1.923, -4.08, -1.923], [-5.77, -9.519, -1.923], [-9.616, -9.519, -1.923], [-3.846, 0.0, -1.923], [0.0, 0.0, -1.923], [-3.846, -5.44, -1.923], [-7.693, -5.44, -1.923], [-3.846, -1.36, 0.0], [-7.693, -1.36, 0.0], [-3.846, -6.8, 0.0], [-7.693, -6.8, 0.0], [-5.77, -8.159, 0.0], [-9.616, -8.159, 0.0], [-1.923, -2.72, 0.0], [-5.77, -2.72, 0.0], [-5.77, -9.519, 1.923], [-9.616, -9.519, 1.923], [-1.923, -4.08, 1.923], [-5.77, -4.08, 1.923], [-3.846, -5.44, 1.923], [-7.693, -5.44, 1.923], [0.0, 0.0, 1.923], [-3.846, 0.0, 1.923], [-3.846, -6.8, 3.846], [-7.693, -6.8, 3.846], [-7.693, -1.36, 3.846], [-3.846, -1.36, 3.846], [-1.923, -2.72, 3.846], [-5.77, -2.72, 3.846], [-9.616, -8.159, 3.846], [-5.77, -8.159, 3.846], [-1.926, -4.082, 5.793], [-5.772, -4.082, 5.768], [-9.619, -9.529, 5.754], [-5.772, -9.508, 5.79], [-0.009, -0.009, 5.775], [-3.845, -0.008, 5.776], [-7.695, -5.438, 5.772], [-3.85, -5.438, 5.77], [-9.618, -8.139, 7.648], [-7.711, -1.403, 7.68], [-3.847, -1.397, 7.687], [-5.77, -8.128, 7.723], [-3.838, -6.768, 7.712], [-5.779, -2.75, 7.711], [-7.704, -6.77, 7.715], [-1.936, -2.761, 7.76], [-9.618, -9.56, 9.498], [-7.694, -0.017, 9.568], [-3.844, -0.013, 9.58], [-5.769, -9.546, 9.614], [-3.846, -5.434, 9.675], [-5.788, -4.094, 9.667], [-7.729, -5.446, 9.682], [-1.927, -4.032, 9.79], [-9.664, -8.378, 11.505], [-3.868, -6.943, 11.501], [-3.864, -1.268, 11.572], [-7.783, -6.894, 11.552], [-5.747, -2.69, 11.56], [-7.617, -1.241, 11.582], [-5.847, -8.266, 11.603], [-1.899, -2.583, 11.757], [-8.297, -10.08, 12.911], [-10.914, -10.148, 13.001], [-3.155, -5.489, 13.261], [-8.07, -5.665, 13.583], [-5.548, -6.546, 13.708], [-5.611, -3.934, 13.613], [-5.924, -9.266, 13.857], [-2.992, -0.905, 14.114], [-2.09, -3.366, 14.09], [-6.695, -1.502, 14.209], [-10.199, -7.841, 14.602], [-7.648, -7.763, 15.22], [-7.403, -3.697, 15.536], [-3.797, -9.915, 15.527], [-4.285, -4.971, 15.627], [-8.733, -10.29, 15.582], [-4.66, -2.338, 15.693], [-1.096, -1.364, 15.934], [-5.082, -7.518, 16.191], [-9.226, -5.577, 16.155], [-6.444, -1.092, 17.242], [-6.306, -9.976, 16.619], [-10.228, -7.816, 17.241], [-6.493, -5.562, 17.299], [-2.566, -3.301, 17.048], [-3.823, -5.536, 18.12], [-7.645, -3.364, 18.162], [-3.805, -1.018, 17.99], [-4.032, -9.798, 18.148], [-7.655, -7.946, 17.851], [-5.105, -3.269, 18.908], [-1.309, -1.176, 18.821], [-9.147, -9.873, 18.834], [-5.268, -7.618, 19.022], [-8.913, -5.68, 18.856], [-10.41, -7.669, 19.99], [-6.476, -5.423, 20.055], [-2.543, -3.357, 19.745], [-6.524, -1.172, 20.009], [-6.535, -9.91, 19.811], [-3.954, -5.377, 20.782], [-7.836, -3.332, 20.916], [-3.968, -1.23, 20.707], [-4.018, -9.822, 20.911], [-7.755, -7.692, 20.662], [-9.059, -9.819, 21.556], [-5.278, -7.621, 21.772], [-9.09, -5.608, 21.617], [-5.323, -3.237, 21.883], [-1.449, -1.122, 21.647]]}, "structure_relaxed_in_r2scan": {"lattice_angstrom": [[-7.693, 0.0, 0.0], [-3.846, -10.879, 0.0], [1.877, 4.173, 38.827]], "species": ["Zn", "Zn", "Zn", "Zn", "Zn", "Au", "Au", "Au", "Au", "Zn", "Zn", "Zn", "Au", "Au", "Au", "Zn", "Au", "Au", "Zn", "Au", "Si", "Si", "Si", "Si", "Si", "Si", "Si", "Si", "Si", "Si", "Si", "Si", "Si", "Si", "Si", "Si", "Si", "Si", "Si", "Si", "Si", "Si", "Si", "Si", "Si", "Si", "Si", "Si", "Si", "Si", "Si", "Si", "Si", "Si", "Si", "Si", "Si", "Si", "Si", "Si", "Si", "Si", "Si", "Si", "Si", "Si", "Si", "Si", "Si", "Si", "Si", "Si", "Si", "Si", "Si", "Si", "Si", "Si", "Si", "Si", "Si", "Si", "Si", "Si", "Si", "Si", "Si", "Si", "Si", "Si", "Si", "Si", "Si", "Si", "Si", "Si", "Si", "Si", "Si", "Si", "Si", "Si", "Si", "Si", "Si", "Si", "Si", "Si", "Si", "Si", "Si", "Si", "Si", "Si", "Si", "Si", "Si", "Si", "Si", "Si", "Si", "Si", "Si", "Si", "Zn", "Au", "Zn", "Au", "Zn", "Au", "Au", "Zn", "Au", "Zn", "Au", "Zn", "Zn", "Zn", "Zn", "Au", "Au", "Au", "Au", "Au", "Zn", "Zn", "Zn", "Zn", "Zn", "Au", "Au", "Au", "Au", "Au", "Zn", "Zn", "Zn", "Zn", "Zn", "Au", "Au", "Au", "Au", "Au", "Zn", "Zn", "Zn", "Zn", "Zn", "Au", "Au", "Au", "Au", "Au"], "cartesian_positions_angstrom": [[-4.633, -7.538, -16.468], [-4.742, -2.978, -16.27], [-8.495, -9.769, -16.013], [-8.53, -5.108, -16.145], [-1.201, -1.499, -15.664], [-5.707, -9.825, -15.513], [-6.05, -5.539, -15.441], [-9.865, -7.551, -15.331], [-6.286, -0.888, -15.417], [-7.349, -7.904, -14.302], [-3.813, -1.241, -14.375], [-7.341, -3.174, -14.424], [-2.191, -3.401, -13.999], [-4.699, -7.892, -13.781], [-5.008, -3.637, -13.647], [-3.239, -5.706, -13.506], [-8.129, -5.581, -13.513], [-9.482, -9.695, -13.5], [-4.148, -10.781, -13.53], [-6.718, -10.221, -12.872], [-5.714, -2.555, -11.629], [-1.908, -2.669, -11.645], [-3.872, -7.012, -11.494], [-7.697, -1.278, -11.567], [-7.82, -6.854, -11.512], [-9.632, -8.354, -11.494], [-3.75, -1.211, -11.512], [-5.925, -8.236, -11.484], [-5.78, -4.025, -9.736], [-1.953, -4.089, -9.733], [-3.894, -5.442, -9.707], [-7.709, -5.409, -9.664], [-7.706, -0.034, -9.578], [-9.623, -9.59, -9.53], [-5.765, -9.544, -9.533], [-7.678, -10.889, -9.505], [-1.948, -2.77, -7.74], [-5.786, -2.756, -7.726], [-3.852, -6.762, -7.726], [-7.696, -6.766, -7.716], [-9.623, -8.132, -7.694], [-7.72, -1.408, -7.686], [-5.766, -8.119, -7.679], [-3.86, -1.41, -7.651], [-9.626, -9.511, -5.776], [-5.773, -9.515, -5.773], [-5.779, -4.087, -5.777], [-1.928, -4.086, -5.78], [-7.701, -5.443, -5.769], [-3.85, -5.437, -5.775], [-3.854, 0.0, -5.765], [-0.008, -0.009, -5.78], [-7.693, -6.8, -3.846], [-3.846, -6.8, -3.846], [-3.846, -1.36, -3.846], [-7.693, -1.36, -3.846], [-5.77, -2.72, -3.846], [-1.923, -2.72, -3.846], [-5.77, -8.159, -3.846], [-9.616, -8.159, -3.846], [-5.77, -4.08, -1.923], [-1.923, -4.08, -1.923], [-5.77, -9.519, -1.923], [-9.616, -9.519, -1.923], [-3.846, 0.0, -1.923], [0.0, 0.0, -1.923], [-3.846, -5.44, -1.923], [-7.693, -5.44, -1.923], [-3.846, -1.36, 0.0], [-7.693, -1.36, 0.0], [-3.846, -6.8, 0.0], [-7.693, -6.8, 0.0], [-5.77, -8.159, 0.0], [-9.616, -8.159, 0.0], [-1.923, -2.72, 0.0], [-5.77, -2.72, 0.0], [-5.77, -9.519, 1.923], [-9.616, -9.519, 1.923], [-1.923, -4.08, 1.923], [-5.77, -4.08, 1.923], [-3.846, -5.44, 1.923], [-7.693, -5.44, 1.923], [0.0, 0.0, 1.923], [-3.846, 0.0, 1.923], [-3.846, -6.8, 3.846], [-7.693, -6.8, 3.846], [-7.693, -1.36, 3.846], [-3.846, -1.36, 3.846], [-1.923, -2.72, 3.846], [-5.77, -2.72, 3.846], [-9.616, -8.159, 3.846], [-5.77, -8.159, 3.846], [-1.919, -4.081, 5.789], [-5.765, -4.081, 5.768], [-9.612, -9.526, 5.76], [-5.767, -9.506, 5.793], [-0.003, -0.005, 5.775], [-3.838, -0.006, 5.776], [-7.687, -5.437, 5.77], [-3.843, -5.436, 5.767], [-9.605, -8.141, 7.657], [-7.698, -1.4, 7.68], [-3.837, -1.396, 7.684], [-5.76, -8.125, 7.726], [-3.826, -6.773, 7.703], [-5.767, -2.752, 7.71], [-7.695, -6.77, 7.712], [-1.924, -2.757, 7.752], [-9.59, -9.554, 9.513], [-7.668, -0.013, 9.564], [-3.822, -0.014, 9.576], [-5.747, -9.547, 9.611], [-3.829, -5.44, 9.659], [-5.773, -4.112, 9.652], [-7.728, -5.437, 9.672], [-1.926, -4.02, 9.776], [-9.638, -8.369, 11.524], [-3.832, -6.949, 11.489], [-3.872, -1.257, 11.57], [-7.75, -6.9, 11.53], [-5.735, -2.71, 11.533], [-7.603, -1.277, 11.549], [-5.819, -8.275, 11.602], [-1.903, -2.586, 11.738], [-8.297, -10.065, 13.0], [-10.903, -10.19, 12.977], [-3.171, -5.404, 13.204], [-8.028, -5.643, 13.542], [-5.516, -6.581, 13.696], [-5.591, -3.974, 13.579], [-5.874, -9.304, 13.849], [-3.007, -0.934, 14.094], [-1.995, -3.372, 14.075], [-6.79, -1.63, 14.072], [-10.229, -7.846, 14.495], [-7.672, -7.816, 15.051], [-7.385, -3.673, 15.583], [-3.778, -9.888, 15.545], [-4.28, -4.93, 15.578], [-8.743, -10.278, 15.669], [-4.725, -2.285, 15.656], [-1.075, -1.332, 15.853], [-5.086, -7.503, 16.166], [-9.183, -5.628, 16.092], [-6.483, -1.064, 17.224], [-6.288, -10.075, 16.619], [-10.214, -7.843, 17.166], [-6.504, -5.521, 17.295], [-2.544, -3.293, 16.877], [-3.82, -5.55, 18.025], [-7.625, -3.352, 18.223], [-3.889, -1.095, 18.083], [-4.009, -9.741, 18.22], [-7.609, -7.978, 17.676], [-5.126, -3.323, 18.945], [-1.294, -1.158, 18.757], [-9.097, -9.789, 18.794], [-5.323, -7.542, 18.99], [-8.908, -5.767, 18.755], [-10.48, -7.636, 19.997], [-6.588, -5.368, 20.109], [-2.538, -3.405, 19.567], [-6.376, -1.062, 19.956], [-6.502, -9.921, 19.768], [-4.004, -5.375, 20.706], [-8.026, -2.923, 20.904], [-3.701, -1.243, 20.791], [-4.142, -10.027, 21.021], [-7.791, -7.688, 20.545], [-9.187, -9.711, 21.54], [-5.256, -7.653, 21.702], [-9.111, -5.484, 21.498], [-5.454, -3.327, 21.777], [-1.504, -0.952, 22.615]]}}], "notes_on_the_results": {"notes": ["the chemical potentials given are in the middle of the range that the two crystals allow; the search could add or remove atoms at those, as if from a reservoir, and the interface energy includes what that gained; had the two crystals been their only source, with pure elements left over, the same cells would give about 0.9 J/m², or less if those elements reacted in turn"]}, "run_times": ["structure search with the learned potential PET-MAD, 4 runs (91 to 185 atoms): 447 to 696 s each on 16 vCPUs (AMD EPYC, Intel Xeon).", "r²SCAN relaxation in our DFT code, 4 runs (91 to 185 atoms): 97 to 344 s each on 16 vCPUs (AMD EPYC, Intel Xeon).", "r²SCAN single point in our DFT code (91 atoms): 297 s on 16 vCPUs (Intel Xeon).", "r²SCAN single point in our DFT code, 2 runs (134 to 174 atoms): 200 to 258 s each on 16 vCPUs (AMD EPYC, Intel Xeon).", "r²SCAN single point in our DFT code (185 atoms): 178 s on 60 vCPUs (AMD EPYC)."]}